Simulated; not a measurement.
{"formula": "Ta3AlN", "space_group": "Cmcm", "property": "relaxed structure and formation energy", "method": {"name": "r²SCAN", "program": "dft", "known_error": "On compounds other than oxides and halides in our tests, it missed measured formation enthalpies by 0.06 eV per atom and volumes by 1.6% on average. Its competing phases and elements may have used one too. Put on one zero, their energies agreed within 0.13 meV per atom in nine of ten, but about one magnetic run in fifty ended in another state."}, "notes": ["A learned potential took the relaxation's first steps, and DFT finished it. No distortion of lower symmetry was looked for, except any that an order of spins or orbitals brings, so the crystal may be unstable against one.", "The values with spin–orbit coupling rest on a further run, with no atom moved. All the others leave it out.", "The hull is built from a list of measured and predicted phases of these elements, in the same method. Most of those were relaxed by a learned potential and then loosely by DFT, which in a few left the potential's cell as it was.", "In our tests the cohesive energies of 22 transition metals missed by 0.4 eV per atom on average, and a compound carries its elements' errors in proportion.", "The states at the Fermi level are averaged over about 0.1 eV.", "A label such as Ta1 counts that element's sites, in the structure's order.", "The formation energy is relative to bcc Ta, fcc Al and N₂ molecules.", "Our list of phases has no other structure of this formula, so none was compared."], "values": {"formation_energy_eV_per_atom": -0.691, "energy_above_hull_meV_per_atom": 74, "cohesive_energy_eV_per_atom": 7.14, "band_gap_eV": 0.0, "states_at_fermi_level_per_eV_per_atom": 0.42, "unenhanced_sommerfeld_coefficient_mJ_per_K2_per_mol_of_atoms": 1.0, "density_g_per_cm3": 13.44, "volume_Å3_per_atom": 14.42, "magnetic_order": "none", "formation_energy_with_spin_orbit_eV_per_atom": -0.697, "band_gap_with_spin_orbit_eV": 0.0, "states_at_fermi_level_with_spin_orbit_per_eV_per_atom": 0.42, "dimensions_of_bonding": 3, "is_polar": false, "nearest_neighbours_Å": {"Ta–N": 2.15, "Ta–Al": 2.69}, "neighbours": {"Ta1": "2 N at 2.15 Å (156° apart), 3 Al (2 at 2.69 and 1 at 3.21 Å) and 10 Ta (4 at 3.03, 4 at 3.11 and 2 at 3.18 Å)", "Ta2": "2 N at 2.19 Å (94° apart), 3 Al (2 at 2.69 and 1 at 2.74 Å) and 10 Ta at 2.99 to 3.47 Å", "Al": "9 Ta (6 at 2.69, 2 at 2.74 and 1 at 3.21 Å) and 2 Al at 3.18 Å", "N": "6 Ta (2 at 2.15 and 4 at 2.19 Å) [NTa₆ octahedron, angles 86 to 94°]"}, "lowest_mixture_of_other_formulas": [{"formula": "Ta2Al", "space_group": "P4_2/mnm", "share_of_atoms": 0.45, "formation_energy_eV_per_atom": -0.302, "structure_is_from": "the Materials Project"}, {"formula": "Ta2N", "space_group": "P-31m", "share_of_atoms": 0.45, "formation_energy_eV_per_atom": -1.035, "structure_is_from": "the Materials Project"}, {"formula": "AlN", "space_group": "P6_3mc", "share_of_atoms": 0.1, "formation_energy_eV_per_atom": -1.631, "structure_is_from": "the Materials Project"}], "energy_above_that_mixture_meV_per_atom": 74}, "structure": {"cell": {"a": 3.185, "b": 10.758, "c": 8.42}, "sites": [["Ta", "4c", 0, 0.042, 0.25], ["Ta", "8f", 0, 0.3652, 0.0438], ["Al", "4c", 0, 0.744, 0.25], ["N", "4a", 0, 0, 0]], "relaxed_in": "r²SCAN", "before_relaxation": {"source": "a calculated one from the Alexandria database", "space_group": "Cmcm", "cell": {"a": 3.171, "b": 10.9, "c": 8.516}, "sites": [["Ta", "4c", 0, 0.0385, 0.25], ["Ta", "8f", 0, 0.3662, 0.0428], ["Al", "4c", 0, 0.743, 0.25], ["N", "4a", 0, 0, 0]]}}, "notes_on_the_results": {"notes": ["No lower state came from starting with parallel spins."]}, "run_times": {"relaxation_and_ground_state": ["The learned potential PET-MAD, first guess at the structure, which DFT may not use (10 atoms): 10 s on 4 vCPUs (AMD EPYC).", "r²SCAN single point, 5 runs (10 atoms): from 9 s (288 k-points, light settings) to 20 s (648 k-points) on 4 vCPUs, summing to 74 s.", "r²SCAN relaxation (10 atoms, 288 k-points, 9 steps): 33 s on 4 vCPUs (Intel Xeon 6975P-C).", "r²SCAN single point with band energies (10 atoms, 288 k-points, bands at 286 k-points): 18 s on 4 vCPUs (Intel Xeon 6975P-C).", "r²SCAN single point with density of states (10 atoms, 144 k-points, 1,152-point k-mesh for the density of states): 16 s on 4 vCPUs (Intel Xeon 6975P-C).", "r²SCAN+SOC single point with density of states (10 atoms, 144 k-points, 1,152-point k-mesh for the density of states): 38 s on 4 vCPUs (AMD EPYC 9R45).", "Together these used 13 vCPU-minutes."]}}